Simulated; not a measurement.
{"step": "NH3* + O* → NH2* + OH*", "face": "NiAl(110)", "about": "Part of a network of reactions for the thermal atomic layer deposition of NiAl on itself. The slab was cut from the crystal at rev-vdW-DF2's lattice (a = 2.881 Å), and is 6.2 Å thick, with its lowest 50% of atoms held and Al and Ni outermost. In rev-vdW-DF2 it had the lowest surface energy of 8 endings of 5 low-index faces that aren't polar, each in its smallest cell, at chemical potentials midway between those of the film's equilibria with its two neighbouring solids. In rev-vdW-DF2's tests of this slab with Cl, CO and an adatom, a finer k-mesh than the energies' moved an energy of adsorption by up to 0.02 eV (1.2%), a wider cell (where the site was the same) by 0.01 eV (1.1%), and more held layers by 0.04 eV (2.9%), where the percentages are of those energies' mean size.", "method": "Plane-wave PAW DFT in our DFT code. rev-vdW-DF2 made the structures and vibrations, from starts that learned potentials proposed, and r²SCAN+rVV10, optB88-vdW and RPBE are single points on those structures. optB88-vdW is close kin to rev-vdW-DF2, so their agreement shows little, and RPBE has no dispersion, so it binds large fragments too weakly. A star marks what is adsorbed. Each fragment is alone in its cell on a clean face, where a film that grows is crowded and rough. Energies are electronic, with no zero-point energy unless they say so. The slab is Al32Ni32, with its lowest 32 atoms held, in a cell of 0.94 nm² by 22.5 Å, with a dipole correction. Its k-mesh is 2×2 shifted for structures and 3×3 for energies, which are extrapolated from a Gaussian smearing of 0.2 eV. Each energy had a search for lower electronic states. rev-vdW-DF2's also tested for a magnet, and the other methods have spin only where it found one. Wavenumbers are with the slab held still, so by the reduced mass the stretch of a bond to one of its atoms is too low, by up to about half where that atom is much the lighter. Reactants and products are each at their lowest found, and apart, from runs that aren't among those timed here. Atoms count as bonded within 1.22 times the sum of their covalent radii plus 0.1 Å, and hollows of different stacking aren't told apart.", "search": "The learned potential PET-MAD began 18 scans and 40 guesses with the bonds half made, and refined the lowest, which it also tried at 24 other places. Another learned potential climbed from 32 copies of the lowest tops. DFT tried 2 of the lowest paths, and a lower one may exist. Moves between sites and conformers are taken to be faster than the step. One calculator jumped between all these structures, which is the likely cause of any warning on its trajectory's energy.", "known_errors": ["Against 15 barriers of small molecules on Ru, Rh, Ir and NiAl, derived from measurements (three are those of functionals that match molecular beams, one of them RPBE), the mean absolute error was 0.41 eV (46% of the mean size) in rev-vdW-DF2, 0.50 (55%) in r²SCAN+rVV10, 0.35 (39%) in optB88-vdW and 0.16 (18%) in RPBE. On average rev-vdW-DF2 put the 7 from the gas 0.56 eV (77%) too low, the 5 splittings on the surface 0.29 eV (31%) too low and the 3 recombinations 0.28 eV (22%) too high. In rev-vdW-DF2, 29 differences between them of over 0.2 eV (0.87 on average) were 58% off, and 86% had the right sign. So rev-vdW-DF2 missed our pass mark (0.2 eV and 25%, with differences under 50% off and 85% right in sign). RPBE met it. Trends between faces are barely tested. No measured case had a halogen, a precursor or a large ligand, or was on Mo or a silicide.", "A random 162 steps were searched again on PET-MAD alone, about three times as hard and from another seed. In rev-vdW-DF2 its top was over 0.1 eV lower (about 14% of a typical barrier) in 24, and that much higher in 11. Only 10 of the lower ones were converged saddles that lead to the products, and those were at most 0.5 eV lower.", "As a test of the program alone, VASP made r²SCAN+rVV10 single points on the same structures for 1099 steps of smaller fragments without spin. Its barriers differed from our DFT code's by a mean 0.004 eV (0.6% of their mean size), and by at most 0.03."], "outcome": "The top is a saddle that was converged on DFT's forces, with a negative curvature along its mode. DFT relaxations from its two sides gave the structures before and after it. Those could stop at 0.05 eV/Å, so either may be a shelf and no true minimum.", "top_above_the_reactants_eV": {"rev-vdW-DF2": 0.83, "r²SCAN+rVV10": 0.84, "optB88-vdW": 0.87, "RPBE": 0.91, "range": "0.08 eV, 9% of their mean size (0.04 eV without RPBE)"}, "reaction_energy_eV": {"rev-vdW-DF2": 0.49, "r²SCAN+rVV10": 0.55, "optB88-vdW": 0.5, "RPBE": 0.6, "range": "0.11 eV, 21% of their mean size (0.06 eV without RPBE)", "signs": "agree"}, "rates": {"about": "By transition-state theory, at kT/h over the highest in free energy of the top and the two sides, with no tunnelling, diffusion or count of equivalent paths. Where two fragments meet, a constant is per site, and is to be multiplied by both coverages. The adsorbate's atoms vibrate harmonically on a rigid slab, with imaginary modes and those under 50 cm⁻¹ raised to that, which understates the entropy of what is loosely bound.", "°C": [200, 300, 400], "forward": {"rev-vdW-DF2_zero_point_change_to_the_top_eV": -0.13, "rev-vdW-DF2_prefactor_over_the_top_at_300_°C_per_s": "6.9e+11", "log10_rate_constant_per_s": {"rev-vdW-DF2": [4.4, 5.7, 6.6], "r²SCAN+rVV10": [4.3, 5.6, 6.5], "optB88-vdW": [4.0, 5.4, 6.4], "RPBE": [3.6, 5.0, 6.0], "range": [0.8, 0.7, 0.6], "range_without_RPBE": [0.4, 0.3, 0.2]}}, "backward": {"rev-vdW-DF2_zero_point_change_to_the_top_eV": -0.07, "rev-vdW-DF2_prefactor_over_the_top_at_300_°C_per_s": "2.7e+12", "log10_rate_constant_per_s": {"rev-vdW-DF2": [9.6, 10.1, 10.4], "r²SCAN+rVV10": [10.1, 10.5, 10.8], "optB88-vdW": [9.4, 9.9, 10.3], "RPBE": [9.9, 10.3, 10.6], "range": [0.7, 0.6, 0.5], "range_without_RPBE": [0.7, 0.6, 0.5]}}}, "in_rev-vdW-DF2": {"apart": {"NH3*": "N to 1 Al", "O*": "O to 2 Al and 1 Ni", "NH2*": "N to 2 Al", "OH*": "O to 2 Al"}, "along_the_path": {"before": {"eV_against_the_top_on_the_structures_mesh": -0.42, "parting_N1–H2_Å": 1.04, "forming_H2–O5_Å": 2.02, "bonded": "N to 1 Al; O to 1 Al and 2 Ni"}, "top": {"eV_against_the_top_on_the_structures_mesh": 0.0, "parting_N1–H2_Å": 1.39, "forming_H2–O5_Å": 1.14, "bonded": "N to 1 Al; O to 1 Al and 1 Ni"}, "after": {"eV_against_the_top_on_the_structures_mesh": -0.01, "parting_N1–H2_Å": 1.6, "forming_H2–O5_Å": 1.05, "bonded": "N to 1 Al; O to 1 Al and 1 Ni"}}, "at_the_top": {"bonds_to_the_slab_Å": {"N1–Al(s)": [1.92], "O5–Al(s)": [1.78], "O5–Ni(s)": [1.99]}, "own_bonds_Å": {"N1–H3": 1.02, "N1–H4": 1.02, "H2–O5": 1.14}, "bader_charge_e": -1.47, "bader_charges_e": {"N1": -1.38, "H2": 0.56, "H3": 0.35, "H4": 0.36, "O5": -1.36}, "work_function_eV": {"clean": 4.89, "with_it": 4.56}, "d_band_centre_of_the_bonded_atoms_when_clean_eV": -1.53, "largest_move_of_a_slab_atom_Å": 0.19, "wavenumbers_cm-1": "527i 121 135 330 420 473 547 677 683 755 1377 1398 1513 3365 3457", "structure_Å": "N1 0.00 0.00 2.06; H2 0.32 1.34 1.86; H3 -0.90 -0.11 2.53; H4 0.71 -0.51 2.60; O5 0.54 2.31 1.30; Al(s) 0.01 -0.32 0.16; Al(s) 1.82 2.11 0.07; Ni(s) -0.84 2.30 -0.14"}}, "run_times": ["a search for a fragment's poses with the learned potential PET-MAD (68 atoms): 66 s on 16 vCPUs (AMD EPYC).", "a search for a step's saddles with the learned potential PET-MAD (69 atoms): 715 s on 16 vCPUs (AMD EPYC).", "rev-vdW-DF2 search for a saddle and its ends in our DFT code, with the learned potential PET-MAD choosing the steps, 2 runs (69 atoms): 390 to 397 s each on 16 vCPUs (AMD EPYC).", "rev-vdW-DF2 relaxation of a slab in our DFT code (64 atoms): 23 s on 16 vCPUs (AMD EPYC).", "rev-vdW-DF2 single point on a slab in our DFT code, with a search for lower electronic states, 3 runs (64 to 69 atoms): 11 to 230 s each on 16 vCPUs (AMD EPYC).", "r²SCAN+rVV10 single point on a slab in our DFT code, with a search for lower electronic states, 2 runs (64 to 69 atoms): 71 to 113 s each on 16 vCPUs (AMD EPYC).", "optB88-vdW single point on a slab in our DFT code, with a search for lower electronic states, 2 runs (64 to 69 atoms): 18 to 40 s each on 16 vCPUs (AMD EPYC).", "RPBE single point on a slab in our DFT code, with a search for lower electronic states, 2 runs (64 to 69 atoms): 17 to 34 s each on 16 vCPUs (AMD EPYC).", "searches for saddles and their ends with a learned potential, and not DFT (69 atoms): 19 s on one shared H100.", "rev-vdW-DF2 force constants of an adsorbate by finite differences in our DFT code (69 atoms): 417 s on 16 vCPUs (AMD EPYC)."]}